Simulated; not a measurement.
{"material": "amorphous GeO₂", "defect": "S in place of O", "method": "These results are calculated by density functional theory, in the hybrid HSE06 unless a key names another functional. The film is modelled by 6 periodic cells, with no surface, which were chosen from 11 for a low energy and a wide gap. First the learned potential PET-MAD-S 1.6 quenched them from the melt at about 60 K/ps, with springs to keep hot anions from pairing. r²SCAN then aged each by keeping whichever of over 100 local disturbances lowered it, and r²SCAN+rVV10 relaxed it to zero stress. Plain r²SCAN then relaxed its atoms once more. Each site is a random O atom of a cell. The film only relaxes about the defect, and isn't melted or annealed with it, so an impurity that was there during growth may be bonded otherwise. Our plane-wave PAW DFT code relaxed each charge at fixed volume and spin, first in r²SCAN (500 eV) from distorted starts and from the neighbouring charges' structures, and then in HSE06 (450 eV) from the best of those, at the k-point (¼, ¼, ¼), with Γ too for the band edges. Spin–orbit coupling and zero-point motion are left out. Charged cells have Kumagai and Oba's correction, and vertical levels that of Gake et al., both in our own code, with the film's dielectric constants from perturbation theory in r²SCAN, at Γ in one to three of its cells.", "known_error": "In our tests, mostly on vacancies, H and main-group guests in oxides and nitrides, a site's thermodynamic level in HSE06 moved by 0.05 eV in VASP at the same structures (root mean square), by 0.2 in a cell four times as large, and by 0.2 with 60% more starts, which moved a mean of six sites by 0.1. Most hardly moved, and a few by 1 eV or more. Those starts moved HSE06's vertical levels by 0.4 eV, and formation energies in both HSE06 and r²SCAN by 0.2, apart from two sites in Si₃N₄. Where we compared them, HSE06's gaps of such cells lay from about 1.5 eV under measured ones (SiO₂ and AlN) to about 1 over (Nb₂O₅), so whether a level near an edge is in a real film's gap isn't settled.", "check_against_measurements": "In HSE06, eleven vertical levels in amorphous oxides were 0.9 eV from measured absorption, photoemission and detrapping energies (root mean square), which misses our bar of 0.6, though an absorption also has the attraction that these leave out. The error in a change was 1.2 eV, against 2.1 for predicting none. HSE06's thermodynamic levels in two silicate glasses failed against redox potentials in melts: under 80% of pairs were in order, and changes were worse than predicting none. A melt compensates each charge and these cells don't, and the errors follow the defect's charge, by about 1 eV for each unit.", "definitions": "A level is the Fermi level at which two relaxed charges are equal in energy, whatever barrier lies between them. A vertical level keeps the atoms of its first charge, and has no attraction between electron and hole. Each method's edges are its own highest filled and lowest empty levels of the same cell with nothing added. They can be tail states, and they and the film's own traps can lie on the miscoordinated atoms that a fast quench leaves. U is the level at which a charge gains an electron less that at which it loses one. It is given only at sites where every carrier is on or beside the defect, so its mean needn't be the difference of the mean levels. A carrier counts as spread if under about half of it lies in a sphere of 15 atoms' volume. So small a cell can't hold a shallow, hydrogen-like state. A state with no unpaired electron is spin-restricted. Each method has its own state of each charge, which is the lowest that it found, except that one with a spread carrier has to be 0.7 eV lower to count, and one with a carrier trapped elsewhere 0.5 eV. Charges that weren't tried can be lower, as the film itself can trap further carriers. A bond is any contact within 0.45 Å of the covalent radii's sum that no third atom bridges at over 80°. Formation energies have the Fermi level at the method's own valence edge, and exchange atoms with orthorhombic S₈ and O₂ molecules. They leave out what the glass itself gained, where undoing the defect shows a gain.", "charges_tried": ["+2", "+1", "0", "−1"], "sites": 6, "levels": [{"charges": "+2/+1", "above_valence_edge_in_hse06_ev": {"mean": 2.18, "standard_deviation": 0.62, "sites": 6}, "below_conduction_edge_in_hse06_ev": {"mean": 3.04, "standard_deviation": 0.56, "sites": 6}, "above_valence_edge_by_site_in_hse06_ev": [2.89, 2.44, 1.12, 2.13, 1.93, 2.6], "above_valence_edge_in_r2scan_ev": {"mean": 1.18, "standard_deviation": 0.63, "sites": 6}}, {"charges": "+1/0", "above_valence_edge_in_hse06_ev": {"mean": 1.18, "standard_deviation": 0.3, "sites": 6}, "below_conduction_edge_in_hse06_ev": {"mean": 4.04, "standard_deviation": 0.27, "sites": 6}, "above_valence_edge_by_site_in_hse06_ev": [1.19, 1.62, 1.32, 0.74, 0.99, 1.22], "above_valence_edge_in_r2scan_ev": {"mean": 0.4, "standard_deviation": 0.29, "sites": 6}}, {"charges": "0/−1", "above_valence_edge_in_hse06_ev": {"mean": 5.9, "standard_deviation": 0.3, "sites": 6}, "below_conduction_edge_in_hse06_ev": {"mean": -0.67, "standard_deviation": 0.23, "sites": 6}, "above_valence_edge_by_site_in_hse06_ev": [6.33, 5.86, 5.94, 5.4, 5.91, 5.95], "above_valence_edge_in_r2scan_ev": {"mean": 4.76, "standard_deviation": 0.21, "sites": 5}, "notes_on_hse06": ["At all 6 sites it lies above the conduction edge, so charge −1 is at best metastable.", "At 2 of the 6 sites the spin changes on the atoms beside the S, and hardly on the S itself."]}, {"charges": "+2/0", "above_valence_edge_in_hse06_ev": {"mean": 1.68, "standard_deviation": 0.35, "sites": 6}, "below_conduction_edge_in_hse06_ev": {"mean": 3.54, "standard_deviation": 0.28, "sites": 6}, "above_valence_edge_by_site_in_hse06_ev": [2.04, 2.03, 1.22, 1.44, 1.46, 1.91], "above_valence_edge_in_r2scan_ev": {"mean": 0.79, "standard_deviation": 0.35, "sites": 6}}], "vertical_levels": [{"from_charge": "+2", "to_charge": "+1", "above_valence_edge_in_hse06_ev": {"mean": 4.0, "standard_deviation": 0.24, "sites": 2}, "below_conduction_edge_in_hse06_ev": {"mean": 1.14, "standard_deviation": 0.25, "sites": 2}, "above_valence_edge_by_site_in_hse06_ev": [null, null, 3.83, 4.17, null, null], "notes_on_hse06": ["At 4 of the 6 sites there is no value, as a carrier lay away from the defect, the orbital nearest the gap wasn't the defect's, the changed state wasn't found on it, or a calculation failed. The mean leaves such sites out."]}, {"from_charge": "+1", "to_charge": "+2", "above_valence_edge_in_hse06_ev": {"mean": -0.89, "sites": 1}, "below_conduction_edge_in_hse06_ev": {"mean": 6.2, "sites": 1}, "above_valence_edge_by_site_in_hse06_ev": [null, -0.89, null, null, null, null], "notes_on_hse06": ["At 5 of the 6 sites there is no value, as a carrier lay away from the defect, the orbital nearest the gap wasn't the defect's, the changed state wasn't found on it, or a calculation failed. The mean leaves such sites out.", "At 1 of the 6 sites it lies within the valence band."]}, {"from_charge": "+1", "to_charge": "0", "above_valence_edge_in_hse06_ev": {"mean": 2.48, "standard_deviation": 0.35, "sites": 6}, "below_conduction_edge_in_hse06_ev": {"mean": 2.75, "standard_deviation": 0.31, "sites": 6}, "above_valence_edge_by_site_in_hse06_ev": [2.56, 2.98, 2.55, 2.02, 2.16, 2.61]}, {"from_charge": "0", "to_charge": "+1", "above_valence_edge_in_hse06_ev": {"mean": 0.11, "standard_deviation": 0.24, "sites": 6}, "below_conduction_edge_in_hse06_ev": {"mean": 5.11, "standard_deviation": 0.21, "sites": 6}, "above_valence_edge_by_site_in_hse06_ev": [0.13, 0.47, 0.23, -0.23, -0.04, 0.11], "notes_on_hse06": ["At 2 of the 6 sites it lies within the valence band."]}, {"from_charge": "−1", "to_charge": "0", "above_valence_edge_in_hse06_ev": {"mean": 3.72, "standard_deviation": 0.37, "sites": 6}, "below_conduction_edge_in_hse06_ev": {"mean": 1.5, "standard_deviation": 0.31, "sites": 6}, "above_valence_edge_by_site_in_hse06_ev": [4.32, 3.57, 3.41, 3.35, 3.72, 3.98]}], "u_by_charge_in_hse06_ev": {"+1": {"mean": -1.0, "standard_deviation": 0.67, "sites": 6}, "0": {"mean": 4.72, "standard_deviation": 0.3, "sites": 6}}, "states_in_hse06": [{"charge": "+2", "sites_by_where_its_carriers_lie": {"on or beside the defect": 6}, "sites_where_it_is_the_lowest_of_the_charges_tried_somewhere_in_the_gap": 6, "sites_by_unpaired_electrons": {"0": 6}, "sites_with_a_new_bond_between_anions": {"O–S": 6}, "bonds_of_the_added_S": {"Ge": {"mean_number": 1.7, "mean_length_angstrom": 2.31}, "O": {"mean_number": 1.0, "mean_length_angstrom": 1.64}}, "formation_energy_in_r2scan_ev": {"mean": 1.01, "standard_deviation": 0.84, "sites": 6}}, {"charge": "+1", "sites_by_where_its_carriers_lie": {"on or beside the defect": 6}, "sites_where_it_is_the_lowest_of_the_charges_tried_somewhere_in_the_gap": 1, "sites_by_unpaired_electrons": {"1": 6}, "sites_by_element_with_most_spin": {"S": 6}, "spin_on_the_added_S_where_the_state_has_unpaired_electrons": {"mean": 0.8, "standard_deviation": 0.08, "sites": 6}, "bonds_of_the_added_S": {"Ge": {"mean_number": 2.0, "mean_length_angstrom": 2.27}}, "formation_energy_in_r2scan_ev": {"mean": 2.18, "standard_deviation": 0.39, "sites": 6}}, {"charge": "0", "sites_where_it_is_the_lowest_of_the_charges_tried_somewhere_in_the_gap": 6, "sites_by_unpaired_electrons": {"0": 6}, "bonds_of_the_added_S": {"Ge": {"mean_number": 2.0, "mean_length_angstrom": 2.16}}, "formation_energy_in_r2scan_ev": {"mean": 2.59, "standard_deviation": 0.63, "sites": 6}}, {"charge": "−1", "sites_by_where_its_carriers_lie": {"on or beside the defect": 6}, "sites_where_it_is_the_lowest_of_the_charges_tried_somewhere_in_the_gap": 0, "sites_by_unpaired_electrons": {"1": 6}, "sites_by_element_with_most_spin": {"Ge": 6}, "spin_on_the_added_S_where_the_state_has_unpaired_electrons": {"mean": 0.21, "standard_deviation": 0.12, "sites": 6}, "bonds_of_the_added_S": {"Ge": {"mean_number": 2.0, "mean_length_angstrom": 2.26}}, "formation_energy_in_r2scan_ev": {"mean": 7.37, "standard_deviation": 0.79, "sites": 5}}], "film": {"cells": 6, "atoms_in_a_cell": {"Ge": 36, "O": 72}, "atoms_of_all_its_cells_by_number_of_bonds_in_r2scan": {"Ge": {"4": 215, "5": 1}, "O": {"2": 431, "3": 1}}, "density_in_r2scan_rvv10_g_per_cm3": 3.62, "static_dielectric_constant_in_r2scan": 5.36, "electronic_dielectric_constant_in_r2scan": 2.6, "gap_in_hse06_ev": 5.22, "gap_in_r2scan_ev": 3.94, "cells_found_to_trap_one_hole_stably_with_nothing_added_in_hse06": "6 of 6", "level_of_that_hole_above_valence_edge_in_hse06_ev": {"mean": 0.5, "standard_deviation": 0.11, "sites": 6}, "cells_found_to_trap_one_electron_stably_with_nothing_added_in_hse06": "1 of 6"}, "run_times": ["a batch of r²SCAN relaxations in our DFT code, 92 runs (108 atoms): 17 to 1,211 s each on 16 vCPUs (AMD EPYC, Intel Xeon).", "a batch of r²SCAN single points in our DFT code, 6 runs (108 atoms): 11 to 20 s each on 16 vCPUs (AMD EPYC).", "a batch of HSE06 relaxations in our DFT code, 39 runs (2 to 108 atoms): 22 to 1,194 s each on 16 vCPUs (AMD EPYC).", "a batch of HSE06 single points in our DFT code, 12 runs (108 atoms): 38 to 4,940 s each on 16 vCPUs (AMD EPYC)."]}